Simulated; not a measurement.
{"material": "ZrO2 with Gd on 12.5% of the cation sites and Nb on 12.5% of the cation sites, stress-free", "series": ["Fluorite oxides with 4 Gd on cation sites and 4 Nb on cation sites, in a cell of 32 formula units, stress-free: the host changes", "ZrO2 with 4 X on cation sites and 4 Nb on cation sites, in a cell of 32 formula units, stress-free: the element X changes", "ZrO2 with n Gd on cation sites and n Nb on cation sites, in a cell of 32 formula units, stress-free: the number n changes"], "method": "Plane-wave PAW DFT in our DFT code, with static nuclei, in a neutral periodic cell of 32 formula units, Zr24Gd4Nb4O64. Structures were searched with the learned potential PET-MAD, which also proposed the steps, and relaxed on r²SCAN+rVV10's forces at the k-point (¼, ¼, ¼). Values in r²SCAN, PBEsol and LDA are each relaxed again in that functional, on its own lattice, and HSE06's are single points on the r²SCAN+rVV10 structures. Energies, gaps and charges are taken on four k-points that include Γ, after a search for lower electronic states, which also tries spin in the main method, and in the others if the gap is narrow. A gap is between the last filled and the first empty level there, a defect's included. The smooth cutoff is centred at 570 eV, or 510 eV in HSE06. The cell's edges are free and its angles held. The polar phase's long axis is a, its polar and spacer layers alternate along b, and its polar axis is c. Space groups are those of the pure oxides. The starting state was tested for a plateau by relaxing its atoms further, towards 0.001 eV/Å, and then its cell if they moved, and any fall of over 0.5 meV per formula unit was kept. The reversed states and any minimum on a route weren't tested so. The cations are in one fixed quasi-random arrangement. The 4f shell of Gd is held in the core. Coordinations are Hoppe's effective ones, with their weighted bond lengths. The dopants' and vacancies' sites aren't searched again in the reversed state, so it can differ in energy. Uniform reversal is a climbing elastic band on which the rows of anions along c are held in step, as is the ions' net shift along a and b. The atoms are otherwise free. A barrier is its top over the starting state. That top wasn't tested for a second unstable direction, so a lower way may lie beside it. The polarisation is half the charge that a reversal moves along c, by Berry phases. Those phases, and the images' and the reversed state's energies, are at (¼, ¼, ¼). The steepest slope is the field along c at which the band's own path would run downhill throughout. Nothing is relaxed in a field, so it only estimates the intrinsic coercive field. Real films switch by nuclei and moving walls, at lower fields. The free path holds no atoms, and its barrier depends on the cell's size. It was searched with PET-MAD, on which its way between the saddles rests. The other methods have only the saddle that is highest in the main one.", "known_errors": ["The checks against measurements give mean differences, for r²SCAN+rVV10 unless another method is named. Our marks were set beforehand. A value's is in brackets, and changes between compositions or stresses have to be within 50% of their size, with 80% going the right way.", "The polarisation by the tetragonal route, against spontaneous ones inferred from Y-doped HfO2 films: 12% off on 3 values (mark 20%). This met our marks.", "That polarisation, against √3 times the remanent one of (111) HfO2 films with Ce, Y or Zr: 2.1 times as large on 5 values (mark 20%); the changes are 46% off; 2 of 2 go the right way. This missed our marks. A remanent value counts only the part of a film that is polar and switches.", "The steepest slope of a uniform reversal's energy against its polarisation, on the route where it's least, against the coercive fields along c of (111) HfO2 films with Ce, Y or Zr: 7.7 times as large on 5 values (mark 50%). This missed our marks. Films switch by nuclei and moving walls.", "Barriers have no measured values. Other dopants weren't checked, nor the effects of vacancies or strain.", "VASP's r²SCAN+rVV10 differs by 4% on 22 barriers (of 74 meV per formula unit on average).", "In undoped crystals, on 24 barriers (of 106 meV per formula unit on average), the differences from the RPA are 5% for r²SCAN+rVV10, 7% for r²SCAN, 5% for PBEsol, 9% for LDA and 12% for HSE06.", "The free path is searched twice, the second time harder, and the lower sound one is kept. ", "Our DFT code warns that the Berry phases' mesh is coarse, but 2×2×4 k-points changed 15 polarisations by 0.3% at most.", "Another quasi-random arrangement of the dopants changed 48 uniform barriers by 11% on average, and 37 meV per formula unit at most."], "doubts": ["Some of these results are doubtful; see the notes after them."], "starting_state": {"r²SCAN+rVV10": {"a_b_c_A": [5.294, 5.088, 5.113], "volume_per_cation_site_A3": 34.43, "by_element": {"Gd": {"coordination": 6.7, "bond_A": 2.291, "bader_charge_e": 2.21}, "Zr": {"coordination": 6.6, "bond_A": 2.147, "bader_charge_e": 2.69}, "Nb": {"coordination": 6.1, "bond_A": 2.029, "bader_charge_e": 2.87}, "O": {"coordination": 3.2, "bond_A": 2.136, "bader_charge_e": -1.32}}, "mean_anion_shifts_from_fluorite_A": {"tetragonal_along_a": 0.361, "polar_along_c": 0.282, "antipolar_along_c": 0.271}}, "gap_eV": {"r²SCAN+rVV10": 3.51, "HSE06": 4.6}}, "uniform_reversal": {"by the tetragonal structure": {"motion": "The threefold oxygens go back through their fluorite sites, and the same layers end polar.", "barrier_meV_per_formula_unit": {"r²SCAN+rVV10": 18.9, "r²SCAN": 16.2, "PBEsol": 20.7, "HSE06": 15.5}, "polarisation_uC_per_cm2": {"r²SCAN+rVV10": 51.9, "r²SCAN": 48.2, "PBEsol": 52.6, "LDA": 55.4}, "steepest_slope_as_a_field_there_and_back_MV_per_cm": {"r²SCAN+rVV10": [5.7, 6.8], "r²SCAN": [4.3, 6.3], "PBEsol": [5.7, 7.5], "LDA": [8.0, 7.7]}, "reversed_state's_energy_meV_per_formula_unit": {"r²SCAN+rVV10": -3.7, "r²SCAN": -3.8, "PBEsol": -3.2, "LDA": -2.9}, "r²SCAN+rVV10": {"band": "It began as a straight one by the undistorted tetragonal structure, since a band by way of the relaxed tetragonal minimum was higher.", "anions'_mean_travel_against_the_cations_A": 0.561, "effective_charge_of_an_anion_over_that_travel_e": -1.99, "images": {"charge_switched_uC_per_cm2": [0.0, 6.1, 12.1, 18.3, 24.7, 31.8, 39.6, 48.4, 57.1, 64.6, 72.1, 79.4, 85.7, 91.8, 97.7, 103.8], "energy_meV_per_formula_unit": [0.0, 3.0, 9.3, 15.4, 18.4, 16.3, 8.3, -0.2, -1.0, 6.7, 15.3, 18.9, 15.9, 8.0, -0.1, -3.7], "largest_force_left_eV_per_A": 0.07}}, "top": {"r²SCAN+rVV10": {"a_b_c_A": [5.282, 5.118, 5.118], "volume_per_cation_site_A3": 34.59, "by_element": {"Gd": {"coordination": 7.0, "bond_A": 2.311, "bader_charge_e": 2.22}, "Zr": {"coordination": 6.3, "bond_A": 2.137, "bader_charge_e": 2.69}, "Nb": {"coordination": 5.2, "bond_A": 1.979, "bader_charge_e": 2.86}, "O": {"coordination": 3.0, "bond_A": 2.124, "bader_charge_e": -1.33}}, "mean_anion_shifts_from_fluorite_A": {"tetragonal_along_a": 0.315, "polar_along_c": -0.137, "antipolar_along_c": -0.108}}, "gap_eV": {"r²SCAN+rVV10": 3.65, "HSE06": 4.74}}}, "with the layers changing roles": {"motion": "The spacer layers turn polar as the polar ones turn into spacers. Halfway is the Pbcn structure, or the tetragonal one where the antipolar shift vanishes.", "barrier_meV_per_formula_unit": {"r²SCAN+rVV10": 18.5, "r²SCAN": 14.7, "PBEsol": 20.9, "HSE06": 14.2}, "polarisation_uC_per_cm2": {"r²SCAN+rVV10": 51.5, "r²SCAN": 47.7, "PBEsol": 52.3, "LDA": 55.2}, "steepest_slope_as_a_field_there_and_back_MV_per_cm": {"r²SCAN+rVV10": [6.8, 7.5], "r²SCAN": [5.0, 6.8], "PBEsol": [6.0, 8.3], "LDA": [8.7, 8.8]}, "reversed_state's_energy_meV_per_formula_unit": {"r²SCAN+rVV10": -8.0, "r²SCAN": -8.2, "PBEsol": -7.1, "LDA": -6.7}, "antipolar_shift_near_halfway_A": {"r²SCAN+rVV10": 0.03, "r²SCAN": 0.03, "PBEsol": 0.03, "LDA": 0.03}, "r²SCAN+rVV10": {"anions'_mean_travel_against_the_cations_A": 0.56, "effective_charge_of_an_anion_over_that_travel_e": -1.98, "images": {"charge_switched_uC_per_cm2": [0.0, 6.0, 11.9, 18.1, 24.4, 31.5, 39.2, 47.3, 58.0, 64.9, 72.2, 77.8, 85.3, 91.3, 97.1, 103.0], "energy_meV_per_formula_unit": [0.0, 2.8, 8.6, 14.3, 17.5, 16.1, 8.6, 0.2, -0.6, 8.1, 16.5, 18.5, 13.3, 4.3, -4.2, -8.0], "largest_force_left_eV_per_A": 0.08}}, "top": {"r²SCAN+rVV10": {"a_b_c_A": [5.289, 5.12, 5.117], "volume_per_cation_site_A3": 34.64, "by_element": {"Gd": {"coordination": 7.1, "bond_A": 2.313, "bader_charge_e": 2.22}, "Zr": {"coordination": 6.2, "bond_A": 2.136, "bader_charge_e": 2.69}, "Nb": {"coordination": 5.2, "bond_A": 1.978, "bader_charge_e": 2.86}, "O": {"coordination": 3.0, "bond_A": 2.123, "bader_charge_e": -1.33}}, "mean_anion_shifts_from_fluorite_A": {"tetragonal_along_a": 0.318, "polar_along_c": -0.131, "antipolar_along_c": 0.112}}, "gap_eV": {"r²SCAN+rVV10": 3.62, "HSE06": 4.72}}}, "across the cation planes": {"motion": "The threefold oxygens go on through a plane of cations, by the Pbcm structure. That moves charge the opposite way to the other two routes.", "barrier_meV_per_formula_unit": {"r²SCAN+rVV10": 108.9, "r²SCAN": 120.8, "PBEsol": 112.7, "LDA": 111.5, "HSE06": 138.2}, "polarisation_uC_per_cm2": {"r²SCAN+rVV10": 66.8, "r²SCAN": 69.6, "PBEsol": 66.7, "LDA": 66.0}, "steepest_slope_as_a_field_there_and_back_MV_per_cm": {"r²SCAN+rVV10": [12.4, 12.8], "r²SCAN": [13.2, 13.5], "PBEsol": [13.3, 14.0], "LDA": [13.6, 14.5]}, "reversed_state's_energy_meV_per_formula_unit": {"r²SCAN+rVV10": 0.9, "r²SCAN": 1.1, "PBEsol": 0.7, "LDA": 0.8}, "r²SCAN+rVV10": {"anions'_mean_travel_against_the_cations_A": 0.714, "effective_charge_of_an_anion_over_that_travel_e": -2.01, "images": {"charge_switched_uC_per_cm2": [0.0, 8.4, 18.9, 32.2, 47.9, 65.4, 84.5, 100.7, 114.2, 125.0, 133.6], "energy_meV_per_formula_unit": [0.0, 6.1, 27.4, 62.4, 96.3, 108.6, 97.4, 66.4, 30.2, 7.4, 0.9], "largest_force_left_eV_per_A": 0.03}}, "top": {"r²SCAN+rVV10": {"a_b_c_A": [5.303, 5.017, 5.064], "volume_per_cation_site_A3": 33.69, "by_element": {"Gd": {"coordination": 7.0, "bond_A": 2.318, "bader_charge_e": 2.2}, "Zr": {"coordination": 6.2, "bond_A": 2.132, "bader_charge_e": 2.67}, "Nb": {"coordination": 5.8, "bond_A": 2.009, "bader_charge_e": 2.85}, "O": {"coordination": 3.0, "bond_A": 2.113, "bader_charge_e": -1.32}}, "mean_anion_shifts_from_fluorite_A": {"tetragonal_along_a": 0.368, "polar_along_c": 0.625, "antipolar_along_c": 0.625}}, "gap_eV": {"r²SCAN+rVV10": 3.47, "HSE06": 4.55}}}}, "easiest_uniform_route": {"r²SCAN+rVV10": "with the layers changing roles or by the tetragonal structure (within 2 meV)", "r²SCAN": "with the layers changing roles or by the tetragonal structure (within 2 meV)", "PBEsol": "by the tetragonal structure or with the layers changing roles (within 2 meV)", "HSE06": "with the layers changing roles or by the tetragonal structure (within 2 meV)"}, "lowest_free_path_found": {"search": "PET-MAD relaxed 14 paths, towards 3 reversed states. The one that was kept, by its r²SCAN+rVV10 top, began as the route by the tetragonal structure, taken as a moving front. It has 3 high summits in PET-MAD, of which r²SCAN+rVV10 refined 1.", "barrier_meV_per_formula_unit": {"r²SCAN+rVV10": 8.0, "r²SCAN": 4.1, "PBEsol": 10.5, "LDA": 11.9, "HSE06": 0.1}, "PET-MAD": {"deepest_well_on_the_way_under_both_polar_states_meV_per_formula_unit": 4}, "r²SCAN+rVV10": {"barrier_eV_per_cell": 0.26, "barrier_over_the_lowest_uniform_one": 0.43, "rows_of_oxygen_at_the_top": {"under a fifth of the way": 5, "on their way": 3, "over four fifths of the way": 0}}, "top": {"r²SCAN+rVV10": {"a_b_c_A": [5.304, 5.108, 5.131], "volume_per_cation_site_A3": 34.76, "by_element": {"Gd": {"coordination": 7.2, "bond_A": 2.319, "bader_charge_e": 2.22}, "Zr": {"coordination": 6.3, "bond_A": 2.137, "bader_charge_e": 2.69}, "Nb": {"coordination": 5.2, "bond_A": 1.97, "bader_charge_e": 2.86}, "O": {"coordination": 3.0, "bond_A": 2.121, "bader_charge_e": -1.33}}, "mean_anion_shifts_from_fluorite_A": {"tetragonal_along_a": 0.333, "polar_along_c": 0.142, "antipolar_along_c": 0.135}}, "gap_eV": {"r²SCAN+rVV10": 3.74, "HSE06": 4.84}}}, "changes": {"from": "ZrO2, stress-free", "the barrier to uniform reversal by the tetragonal structure, in meV per formula unit": {"r²SCAN+rVV10": -23.3, "r²SCAN": -24.6, "PBEsol": -20.8, "HSE06": -25.6, "methods_agree_on_the_sign": "yes"}, "the barrier to uniform reversal with the layers changing roles, in meV per formula unit": "Not compared, as the two cases' bands pass by different structures halfway.", "the barrier to uniform reversal across the cation planes, in meV per formula unit": {"r²SCAN+rVV10": -20.2, "r²SCAN": -21.6, "PBEsol": -22.1, "LDA": -19.2, "HSE06": -25.6, "methods_agree_on_the_sign": "yes"}, "the barrier on the lowest free path found, in meV per formula unit": {"r²SCAN+rVV10": -34.2, "r²SCAN": -36.7, "PBEsol": -31.1, "LDA": -26.4, "HSE06": -40.8, "methods_agree_on_the_sign": "yes", "note": "The two paths differ in kind, as only one has its rows in step at its top."}, "the polarisation that reverses by the tetragonal structure, in μC/cm²": {"r²SCAN+rVV10": -1.8, "r²SCAN": -3.5, "PBEsol": -1.9, "LDA": -1.0, "methods_agree_on_the_sign": "yes"}, "the polarisation that reverses across the cation planes, in μC/cm²": {"r²SCAN+rVV10": 0.3, "r²SCAN": 1.8, "PBEsol": 0.5, "LDA": -0.1, "methods_agree_on_the_sign": "too close to tell"}}, "r²SCAN+rVV10_structure_at_the_top_with_the_layers_changing_roles": {"cell_A": [[10.578, 0.0, 0.0], [0.0, 10.241, 0.0], [0.0, 0.0, 10.234]], "fractional_positions": {"Gd": "0.0012 0.0007 0.0244; 0.4911 0.2495 0.2748; 0.5059 0.4938 0.5292; 0.7531 0.7558 0.0209", "Zr": "0.0044 0.9949 0.5240; 0.9912 0.2481 0.2778; 0.9976 0.2553 0.7796; 0.0092 0.4964 0.0302; 0.0094 0.4937 0.5244; 0.9982 0.7535 0.2717; 0.9985 0.7519 0.7745; 0.2399 0.9945 0.2764; 0.2396 0.9989 0.7768; 0.2547 0.2483 0.0227; 0.2608 0.2518 0.5294; 0.2442 0.5001 0.7807; 0.2580 0.7544 0.0329; 0.2598 0.7597 0.5317; 0.5091 0.0054 0.0247; 0.5088 0.9943 0.5257; 0.4910 0.2562 0.7763; 0.5054 0.5013 0.0269; 0.4955 0.7553 0.2744; 0.7392 0.9926 0.2776; 0.7484 0.9996 0.7771; 0.7520 0.2555 0.0258; 0.7618 0.2465 0.5278; 0.7627 0.7527 0.5280", "Nb": "0.2394 0.4879 0.2854; 0.4885 0.7623 0.7825; 0.7357 0.4977 0.2768; 0.7518 0.4917 0.7706", "O": "0.1600 0.1197 0.1377; 0.0821 0.1027 0.3737; 0.1649 0.1042 0.6213; 0.1063 0.1273 0.8759; 0.0986 0.3704 0.1557; 0.1450 0.3635 0.3974; 0.1057 0.3643 0.6474; 0.1484 0.3749 0.9022; 0.1773 0.6028 0.1364; 0.0830 0.5975 0.3703; 0.1707 0.6080 0.6270; 0.0889 0.6146 0.8847; 0.1154 0.8579 0.1548; 0.1477 0.8642 0.4036; 0.1059 0.8650 0.6489; 0.1495 0.8671 0.8969; 0.4029 0.1418 0.1145; 0.3342 0.1232 0.3900; 0.4215 0.1454 0.6248; 0.3468 0.1348 0.8748; 0.3415 0.3983 0.1480; 0.3738 0.3832 0.3977; 0.3527 0.3805 0.6579; 0.3999 0.3837 0.9023; 0.4221 0.6525 0.1206; 0.3256 0.6298 0.3747; 0.4176 0.6565 0.6438; 0.3379 0.6415 0.8806; 0.3560 0.8906 0.1472; 0.3981 0.8698 0.4041; 0.3555 0.8923 0.6506; 0.3962 0.8797 0.8972; 0.6598 0.1088 0.1285; 0.5925 0.0984 0.3829; 0.6696 0.0922 0.6211; 0.6019 0.1390 0.8876; 0.6033 0.3663 0.1345; 0.6576 0.3693 0.3942; 0.6198 0.3475 0.6545; 0.6542 0.3985 0.8975; 0.6644 0.5977 0.1364; 0.5867 0.6086 0.3658; 0.6820 0.5969 0.6345; 0.5823 0.6373 0.8785; 0.6005 0.8725 0.1520; 0.6498 0.8582 0.4010; 0.5998 0.8466 0.6503; 0.6326 0.8902 0.8918; 0.8993 0.1633 0.1291; 0.8406 0.1243 0.3856; 0.9168 0.1455 0.6285; 0.8466 0.1351 0.8793; 0.8435 0.4013 0.1552; 0.9001 0.3679 0.4090; 0.8583 0.3896 0.6547; 0.8991 0.3760 0.9047; 0.9249 0.6438 0.1260; 0.8309 0.6174 0.3796; 0.9250 0.6459 0.6199; 0.8398 0.6179 0.8650; 0.8599 0.8889 0.1602; 0.8995 0.8636 0.4053; 0.8528 0.8885 0.6418; 0.8899 0.8727 0.8832"}}, "notes_on_the_results": {"doubts": ["On the free path HSE06 has only a point at the r²SCAN+rVV10 top, and is much lower there. Its own top may lie elsewhere on that path and be higher.", "The free path's top lies at 0.37 eV a cell in PET-MAD and 0.26 in r²SCAN+rVV10, where an atom has moved 0.66 Å from the path. So the search is a poor guide here, and it wasn't tested that this saddle still joins the two states."]}, "run_times": ["tighter r²SCAN+rVV10 relaxations of the phases in our DFT code, 12 runs (96 atoms): 49 to 390 s each on 8 vCPUs (AMD EPYC, Intel Xeon).", "one route's r²SCAN+rVV10 relaxations and elastic bands in our DFT code, with starts and steps from PET-MAD, 4 runs (96 atoms): 948 to 3,076 s each on 8 vCPUs (AMD EPYC).", "a search for paths with PET-MAD, and its r²SCAN+rVV10 saddles in our DFT code, 2 runs (96 atoms): 1,255 to 1,310 s each on 16 vCPUs (AMD EPYC, Intel Xeon).", "r²SCAN+rVV10 single points in our DFT code, with a search for lower electronic states and Bader charges (96 atoms): 552 s on 16 vCPUs (AMD EPYC).", "the phases, bands and saddle relaxed again in r²SCAN, in our DFT code, with steps from PET-MAD (96 atoms): 1,329 s on 8 vCPUs (AMD EPYC).", "tighter r²SCAN relaxations of the phases in our DFT code (96 atoms): 204 s on 8 vCPUs (AMD EPYC).", "r²SCAN single points in our DFT code, with a search for lower electronic states (96 atoms): 674 s on 16 vCPUs (AMD EPYC).", "the phases, bands and saddle relaxed again in PBEsol, in our DFT code, with steps from PET-MAD (96 atoms): 1,396 s on 8 vCPUs (AMD EPYC).", "tighter PBEsol relaxations of the phases in our DFT code (96 atoms): 196 s on 8 vCPUs (Intel Xeon).", "PBEsol single points in our DFT code, with a search for lower electronic states (96 atoms): 176 s on 16 vCPUs (AMD EPYC).", "the phases, bands and saddle relaxed again in LDA, in our DFT code, with steps from PET-MAD (96 atoms): 1,629 s on 8 vCPUs (AMD EPYC).", "tighter LDA relaxations of the phases in our DFT code (96 atoms): 133 s on 8 vCPUs (AMD EPYC).", "LDA single points in our DFT code, with a search for lower electronic states (96 atoms): 252 s on 16 vCPUs (AMD EPYC).", "HSE06 single points in our DFT code, with a search for lower electronic states (96 atoms): 57 s on one H200.", "r²SCAN+rVV10 single points in our DFT code, with a search for lower electronic states and Berry phases (96 atoms): 1,356 s on 16 vCPUs (AMD EPYC).", "r²SCAN single points in our DFT code, with a search for lower electronic states and Berry phases (96 atoms): 1,038 s on 16 vCPUs (AMD EPYC).", "PBEsol single points in our DFT code, with a search for lower electronic states and Berry phases (96 atoms): 666 s on 16 vCPUs (AMD EPYC).", "LDA single points in our DFT code, with a search for lower electronic states and Berry phases (96 atoms): 692 s on 16 vCPUs (AMD EPYC).", "r²SCAN+rVV10 single points in our DFT code, with a search for lower electronic states, 2 runs (96 atoms): 82 to 133 s each on 16 vCPUs (AMD EPYC)."]}